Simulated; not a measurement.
{"formula": "BeSe", "space_group": "F-43m", "property": "the band gap in LAK, TASK, mTASK or HLE17, semilocal stand-ins for a hybrid", "method": {"name": "a meta-GGA made for gaps, starting from the crystal as relaxed in r²SCAN", "program": "VASP 6.6.1", "settings": {"functional": "mTASK"}, "run_in": "mTASK", "in_general": "Each meta-GGA is self-consistent on the ground state's structure and magnetic order, without spin–orbit coupling. In our tests against measured gaps, mean errors for s–p semiconductors and wide-gap insulators were: TASK +0.1 and −0.5 eV, mTASK +0.4 and +0.5, LAK −0.2 and −2.4, HLE17 −0.3 and −1.7, and r²SCAN −0.6 and −2.5. All were low for oxides with empty d shells, and TASK averaged −0.7 in oxides and fluorides. VASP gives the levels, and our own scripts find the band edges. Any check in GPAW calls Libxc through a wrapper of our own for LAK and HLE17, and makes some of its PAW files afresh."}, "values": {"band_gap_in_mTASK_in_eV": 4.34, "excess_of_the_least_direct_gap_over_the_band_gap_in_mTASK_in_eV": 2.39}, "structure": {"cell": {"a": 5.163}, "sites": [["Be", "4a", 0, 0, 0], ["Se", "4c", 0.25, 0.25, 0.25]], "relaxed_in": "r²SCAN", "starting_structure": "a calculated one from the Materials Project"}, "notes_on_the_results": {"notes": ["Band gap in mTASK, by VASP, on the structure that r²SCAN gave: 4.34 eV, indirect, from Γ to X. The least direct gap is 6.73 eV, at Γ.", "Band gap in r²SCAN itself, by our DFT code in the ground state: 3.13 eV, indirect, from Γ to X."]}, "run_times": {"this_calculation": ["VASP, mTASK ground state and band-edge search (2 atoms, 7×7×7 k-mesh): 25 s on 16 vCPUs (Intel Xeon)."]}}